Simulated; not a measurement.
{"formula": "HfNi6Sn", "space_group": "P4/mmm", "property": "relaxed structure and formation energy", "method": {"name": "r²SCAN", "program": "dft", "known_error": "On alloys and other crystals with few anions or none in our tests, it missed measured formation enthalpies by 0.05 eV per atom and volumes by 1.5% on average. Its competing phases and elements may have used any of our builds. Put on one zero, their energies agreed within 0.13 meV per atom in nine of ten, but about one magnetic run in fifty ended in another state."}, "notes": ["A learned potential took the relaxation's first steps, and DFT finished it. No distortion of lower symmetry was looked for, except any that an order of spins or orbitals brings, so the crystal may be unstable against one.", "The values with spin–orbit coupling rest on a further run, with no atom moved. All the others leave it out.", "The hull is built from a list of measured and predicted phases of these elements, in the same method. Most of those were relaxed by a learned potential and then loosely by DFT, which in a few left the potential's cell as it was.", "In our tests the cohesive energies of 22 transition metals missed by 0.4 eV per atom on average, and a compound carries its elements' errors in proportion.", "The states at the Fermi level are averaged over about 0.1 eV.", "A label such as Ni1 counts that element's sites, in the structure's order.", "The formation energy is relative to hcp Hf, ferromagnetic fcc Ni and grey Sn.", "Our list of phases has no other structure of this formula, so none was compared.", "r²SCAN puts grey tin, the reference for Sn, about 0.1 eV per atom too far below white tin, the metal (against the real difference in Mehl et al., arXiv:2010.07168). So a metal's formation energy can be about 0.1 eV too high for each Sn atom, as our fit to measured intermetallics also finds, with a wide scatter. That changes its energy above the hull only where elemental Sn is a competing phase."], "values": {"formation_energy_eV_per_atom": -0.309, "energy_above_hull_meV_per_atom": 8, "cohesive_energy_eV_per_atom": 5.0, "band_gap_eV": 0.0, "states_at_fermi_level_per_eV_per_atom": 0.24, "unenhanced_sommerfeld_coefficient_mJ_per_K2_per_mol_of_atoms": 0.56, "density_g_per_cm3": 10.73, "volume_Å3_per_atom": 12.56, "magnetic_order": "none", "formation_energy_with_spin_orbit_eV_per_atom": -0.312, "band_gap_with_spin_orbit_eV": 0.0, "states_at_fermi_level_with_spin_orbit_per_eV_per_atom": 0.24, "dimensions_of_bonding": 3, "is_polar": false, "nearest_neighbours_Å": {"Hf–Ni": 2.61, "Ni–Ni": 2.61, "Ni–Sn": 2.61}, "neighbours": {"Hf": "12 Ni at 2.61 Å [cuboctahedron]", "Ni1": "8 Ni at 2.61 Å and 4 Hf at 2.61 Å [cuboctahedron]", "Ni2": "8 Ni at 2.61 Å and 4 Sn at 2.61 Å [cuboctahedron]", "Ni3": "2 Hf at 2.61 Å, 8 Ni at 2.61 Å and 2 Sn at 2.61 Å [cuboctahedron]", "Sn": "12 Ni at 2.61 Å [cuboctahedron]"}, "shortest_distances_of_other_pairs_Å": {"Hf–Sn": 3.67, "Hf–Hf": 3.7, "Sn–Sn": 3.7}, "lowest_mixture_of_other_formulas": [{"formula": "HfNi3", "space_group": "P6_3/mmc", "share_of_atoms": 0.5, "formation_energy_eV_per_atom": -0.501}, {"formula": "Ni3Sn2", "space_group": "Pnma", "share_of_atoms": 0.312, "formation_energy_eV_per_atom": -0.215, "structure_is_from": "the Materials Project"}, {"formula": "Ni", "share_of_atoms": 0.188}], "energy_above_that_mixture_meV_per_atom": 8}, "structure": {"cell": {"a": 3.698, "c": 7.349}, "sites": [["Hf", "1a", 0, 0, 0], ["Ni", "1c", 0.5, 0.5, 0], ["Ni", "1d", 0.5, 0.5, 0.5], ["Ni", "4i", 0, 0.5, 0.2498], ["Sn", "1b", 0, 0, 0.5]], "relaxed_in": "r²SCAN", "before_relaxation": {"source": "a guess, made by putting other elements into another crystal's structure, and relaxing or resizing it with learned potentials", "space_group": "P4/mmm", "cell": {"a": 3.689, "c": 7.359}, "sites": [["Hf", "1a", 0, 0, 0], ["Ni", "1c", 0.5, 0.5, 0], ["Ni", "1d", 0.5, 0.5, 0.5], ["Ni", "4i", 0, 0.5, 0.2492], ["Sn", "1b", 0, 0, 0.5]]}}, "notes_on_the_results": {"notes": ["The relaxed crystal is itself among the listed phases, one built by analogy with a form of HfPd₆Sn.", "No lower state came from starting with parallel spins.", "Its electrons could fill whole bands, but these overlap the next by at least 1.06 eV."]}, "run_times": {"relaxation_and_ground_state": ["The learned potential PET-OMat, first guess at the structure, which DFT may not use (8 atoms): 6 s on 4 vCPUs (AMD EPYC).", "r²SCAN single point, 5 runs (8 atoms): from 8 s (294 k-points, light settings) to 17 s (968 k-points) on 4 vCPUs (AMD EPYC), summing to 63 s.", "r²SCAN relaxation (8 atoms, 384 k-points, 6 steps): 22 s on 4 vCPUs (AMD EPYC).", "r²SCAN single point with band energies (8 atoms, 432 k-points, bands at 205 k-points): 15 s on 4 vCPUs (AMD EPYC).", "r²SCAN single point with density of states (8 atoms, 216 k-points, 1,728-point k-mesh for the density of states): 20 s on 4 vCPUs (AMD EPYC).", "r²SCAN+SOC single point with density of states (8 atoms, 216 k-points, 1,728-point k-mesh for the density of states): 22 s on 16 vCPUs (AMD EPYC).", "Together these used 14 vCPU-minutes."]}}